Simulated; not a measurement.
{"formula": "Cd(OH)F", "space_group": "P2_12_12_1", "property": "orbital make-up of the electronic states", "method": {"name": "r²SCAN, with Löwdin's projections of the states", "program": "our DFT code", "known_error": "In our tests on 61 crystals, our DFT code and VASP agreed within 0.05 eV on a centre and 1 point on a share nine times in ten, but another choice of orbitals often changes a share by 10 to 60% of itself, and typically moves a centre by 0.1 eV, or by 0.3 for an early metal's d and 0.7 for a metal's p."}, "notes": ["Our DFT code projects the states on free atoms' orbitals, made orthogonal by Löwdin's method, and our own script averages over energy, so counts and shares are approximate.", "A shell's centre is the mean energy of the middle 80% of its filled states, over all its element's atoms, and its marks are the means around their 10% and 90% points. Its count includes its share of the bonds, so a formally empty shell has one too.", "What a shell has below the lowest energy that is counted, as in the 2s bands of N, O and F, is left out, so its count can be short.", "In our tests against measurement (in arXiv:1505.05245 and arXiv:2007.11150), r²SCAN put the d states of Zn and Cd 1.6 to 3.2 eV too high.", "Energies are from the valence-band top, and states are counted down to −12 eV, or −17 for Cd 4d. A shell may have gaps between its marks, so its centre is a mean and needn't be a level. Weight in a distant band can pull a mark far out, and the centre too.", "The shares of the highest filled and the lowest empty state are means over any states that are degenerate with them. Those within 0.3 eV can differ, since a flatter band nearby can outweigh that state.", "The remaining notes are on the crystal's structure and ground state.", "The gap in r²SCAN is typically 20 to 30% too narrow, by our tests."], "caution": "Some of these results are doubtful; see the notes after them.", "structure": {"cell": {"a": 4.815, "b": 5.556, "c": 6.855}, "sites": [["Cd", "4a", 0.2352, 0.0148, 0.1259], ["O", "4a", 0.0108, 0.3751, 0.1217], ["H", "4a", 0.1717, 0.4823, 0.1179], ["F", "4a", 0.0263, 0.3474, 0.6256]], "relaxed_in": "r²SCAN", "starting_structure": "a calculated one from the Open Quantum Materials Database"}, "values": {"filled_shells": {"Cd 4d": {"electrons_per_atom": 9.9, "centre_eV": -5.82, "lower_mark_eV": -6.5, "upper_mark_eV": -3.7}, "O 2p": {"electrons_per_atom": 5.2, "centre_eV": -2.62, "lower_mark_eV": -6.2, "upper_mark_eV": -0.4}, "H 1s": {"electrons_per_atom": 0.3, "centre_eV": -5.37, "lower_mark_eV": -6.8, "upper_mark_eV": -3.7}, "F 2p": {"electrons_per_atom": 5.8, "centre_eV": -2.98, "lower_mark_eV": -5.3, "upper_mark_eV": -1.6}}, "shares_within_0.3_eV_of_the_valence_band_top_percent": {"O 2p": 73, "Cd 4d": 16, "F 2p": 9, "the rest": 3}, "shares_within_0.3_eV_of_the_conduction_band_bottom_percent": {"H 1s": 7, "O 2p": 3, "F 2p": 1, "the rest": 89}, "shares_of_the_highest_filled_state_percent": {"O 2p": 74, "Cd 4d": 16, "F 2p": 9, "the rest": 2}, "shares_of_the_lowest_empty_state_percent": {"H 1s": 7, "O 2p": 1, "the rest": 91}}, "ground_state": {"method": "r²SCAN", "program": "our DFT code", "energy_above_hull_meV_per_atom": 0, "magnetic_order": "none"}, "notes_on_the_results": {"notes": ["The rest of the states lies in shells that aren't named, such as most elements' outer s, or in no orbital, as between the atoms. At the conduction-band bottom it is so large that the named shells are a poor description. Most metals' empty p shells aren't projected on, so their neighbours' counts and shares take in part of that weight."]}, "run_times": {"this_property": ["Our DFT code, r²SCAN single point with density of states (16 atoms, 100 k-points, 960-point k-mesh for the density of states): 55 s on 16 vCPUs (Intel Xeon)."]}}